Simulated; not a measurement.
{"formula": "TaTeO5", "space_group": "P1", "property": "surface energy and band edges", "of": {"face": "(1 -1 1)", "terminations": ["O, with Te at 0.09 Å and O at 0.23 Å beneath it as cut", "O, with TaO at 0.27 Å beneath it as cut"]}, "method": {"name": "r²SCAN on a slab", "program": "dft"}, "notes": ["The cut parts a slightly buckled plane of atoms, and a face that ends in the whole plane can have very different values.", "The cut breaks 6.5 Ta–O (1.92 to 2.45 Å) and 4.9 Te–O (1.87 to 1.99 Å) bonds per nm², for the two new faces together.", "The slab's two sides differ, so its energy and stress are their means, and any pair of numbers is in the order of the terminations.", "The slab is bare and stoichiometric. A learned potential (PET-OMat) chose its cut and starting positions, from which r²SCAN relaxed it, with its middle held.", "The values leave out spin–orbit coupling.", "The remaining notes are on the crystal's structure and ground state.", "The gap in r²SCAN is typically 20 to 30% too narrow, by our tests."], "caution": "Some of these results are doubtful; see the notes after them.", "values": {"mean_surface_energy_J_per_m2": null, "ionisation_energy_eV": null, "electron_affinity_eV": null}, "structure": {"cell": {"a": 4.83, "b": 5.51, "c": 7.335, "alpha": 69.7, "beta": 73.77, "gamma": 76.38}, "sites": [["Ta", "1a", 0, 0, 0], ["Ta", "1a", 0.0314, 1.002, 0.5026], ["Te", "1a", 0.4866, 0.5218, 0.7205], ["Te", "1a", 0.5301, 0.506, 0.2197], ["O", "1a", 0.1669, 0.6626, 0.1496], ["O", "1a", 0.1944, 0.8272, 0.7694], ["O", "1a", 0.206, 0.2958, 0.8259], ["O", "1a", 0.3372, 0.2081, 0.3904], ["O", "1a", 0.3469, 0.6736, 0.4727], ["O", "1a", 0.6279, 0.3913, 0.9635], ["O", "1a", 0.6537, 0.8955, 0.0303], ["O", "1a", 0.7609, 0.7517, 0.6135], ["O", "1a", 0.7664, 0.2618, 0.6134], ["O", "1a", 0.9585, 0.0853, 0.2426]], "relaxed_in": "r²SCAN", "starting_structure": "a calculated one from the Alexandria database", "slab": {"atoms": 84, "thickness_A": 17.0, "surface_cell": {"a": 7.57, "b": 8.14, "gamma": 84.7}}}, "ground_state": {"method": "r²SCAN", "program": "dft", "energy_above_hull_meV_per_atom": 64, "magnetic_order": "none"}, "notes_on_the_results": {"notes": ["More than 3.5 Å below the face, neighbouring atoms move 0.5 Å against each other as the slab relaxes, so it may no longer be a piece of this crystal. So its figures are unreliable, and none is given as a value."], "on_the_method": {"known_error": "None applies, since it gives no value."}}, "run_times": {"this_property": ["The learned potential PET-OMat, first guess at the structure, which DFT may not use (14 atoms): 18 s on 4 vCPUs (AMD EPYC).", "The learned potential PET-OMat, screening and relaxations of candidate slabs, 6 runs (at most 128 atoms): from 2.5 min (1 face) to 11 min (14 faces) on 16 vCPUs, summing to 30 min.", "r²SCAN single point, 29 runs: from 9 s (14 atoms, 220 k-points) to 7.8 min (70 atoms, 96 k-points, cell with vacuum) on 16 vCPUs, summing to 74 min.", "r²SCAN single point, 5 runs (14 atoms): from 20 s (81 k-points) to 28 s (80 k-points) on 4 vCPUs (Intel Xeon), summing to 2.0 min.", "r²SCAN relaxation in a fixed cell, 5 runs (cell with vacuum): from 31 s (56 atoms, 6 k-points, 9 steps) to 11 min (84 atoms, 25 k-points, 13 steps) on 16 vCPUs, summing to 21 min.", "r²SCAN single point with band energies, 2 runs (84 atoms, bands at 20 k-points, cell with vacuum): 1.8 min (20 k-points) and 7.9 min (56 k-points) on 16 vCPUs.", "r²SCAN single point with band energies (14 atoms, 60 k-points, bands at 1 k-point): 23 s on 4 vCPUs (Intel Xeon).", "HSE06 single point with band energies (14 atoms, 60 k-points, bands at 5 k-points): 47 s on 16 vCPUs (Intel Xeon).", "HSE06 single point (56 atoms, 6 k-points, cell with vacuum): 66 s on 16 vCPUs (AMD EPYC).", "Together these used 37 vCPU-hours.", "These runs were for 7 cuts of its faces together."]}}